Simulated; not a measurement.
{"series": "Core levels after adsorption of HfCp2Cl2 on the metals, nitrides and oxides that meet in selective deposition", "what_changes": "the surface", "about": "These values are gathered from the members' own records, and the series may have further members that aren't given here. A pair of members is compared in the methods that have both. The methods disagree on it if two put it in opposite orders, each by more than any stated margin, and it's otherwise too close to tell if one is within that margin. Signs are counted likewise. A percentage is null where the mean size is within the margin. Agreement between methods doesn't show that they're right.", "quantities": [{"quantity": "Hf 4f7/2 binding energy from the Fermi level, in eV", "methods_and_checks": ["Plane-wave PAW DFT in VASP 6.6.1, as the difference of total energies with and without a core hole, corrected on a surface for the hole's periodic images. Each functional takes the same structure, which r²SCAN+rVV10 in our DFT code relaxed, mostly from a learned potential's proposal. Each element's binding energies are tied to one measured line, so the functionals' agreement on their size shows little, and it's their changes between members that test them. The runs have a frozen core, and on our test molecules r²SCAN's 2p shifts of Al, Si, P and S were on average 6 to 7% larger than all-electron PySCF's, by up to 0.6 eV, and some metals' were off by as large a share or more. A small shift whose initial- and final-state parts nearly cancel can be off by a larger one. A member with unlike atoms of an element gives the sort that its note names. Unless the quantity names an element, that atom can be of another element from one member to the next, as the one that binds comes first. Outside metals each face has its own zero, its vacuum level, so a change of binding energy between faces includes that of their potentials, and spectra wouldn't show it as it stands. Members can differ in their site and coverage, and their own records have the known errors."], "members": [{"member": "bare Cu(111)", "note": "4f7/2 of Hf in HfCp2Cl2, bonded to 2 Cl and 10 C; its own record has a doubt; its sort is unchecked against measurements", "r²SCAN": 16.35, "RPBE": 16.17, "PBEsol": 16.04}, {"member": "bare Co(0001)", "note": "4f7/2 of Hf in HfCp2Cl2, bonded to 10 C and 2 Cl, and to 2 Co of the surface; its sort is unchecked against measurements", "r²SCAN": 16.47, "RPBE": 16.3, "PBEsol": 16.18}, {"member": "bare Ru(0001)", "note": "4f7/2 of Hf in HfCp2Cl2, bonded to H, 6 C and 2 Cl, and to 3 Ru of the surface; its own record has a doubt; its sort is unchecked against measurements", "r²SCAN": 15.52, "RPBE": 15.4, "PBEsol": 15.32}, {"member": "Ru(0001), with a quarter layer of O in hcp hollows (2×2)", "note": "4f7/2 of Hf in HfCp2Cl2, bonded to 10 C and 2 Cl, and to O of the surface; its sort is unchecked against measurements", "r²SCAN": 16.52, "RPBE": 16.33, "PBEsol": 16.19}, {"member": "bare Mo(110)", "note": "4f7/2 of Hf in HfCp2Cl2, bonded to 10 C and 2 Cl, and to 2 Mo of the surface; its sort is unchecked against measurements", "r²SCAN": 16.36, "RPBE": 16.18, "PBEsol": 16.09}, {"member": "Mo(110), with half a layer of O in threefold hollows (2×1)", "note": "4f7/2 of Hf in HfCp2Cl2, bonded to 10 C and 2 Cl, and to O of the surface; its sort is unchecked against measurements", "r²SCAN": 16.86, "RPBE": 16.66, "PBEsol": 16.52}, {"member": "bare TiN(100)", "note": "4f7/2 of Hf in HfCp2Cl2, bonded to 10 C and 2 Cl; its own record has a doubt; its sort is unchecked against measurements", "r²SCAN": 15.73, "RPBE": 15.68, "PBEsol": 15.63}], "agreement": {"margin": 0.1, "all methods": {"on_each_member's_sign": {"agree": 7, "disagree": 0}, "on_each_pair's_order": {"agree": 17, "disagree": 0, "too_close_to_tell": 4}}, "RPBE against r²SCAN": {"on_each_member's_sign": {"agree": 7, "disagree": 0}, "on_each_pair's_order": {"agree": 19, "disagree": 0, "too_close_to_tell": 2}, "mean_difference": -0.156, "mean_absolute_difference_as_percent_of_the_mean_size": 1.0, "mean_absolute_difference_in_changes_between_members_as_percent_of_their_mean_size": 10.5}, "PBEsol against r²SCAN": {"on_each_member's_sign": {"agree": 7, "disagree": 0}, "on_each_pair's_order": {"agree": 17, "disagree": 0, "too_close_to_tell": 4}, "mean_difference": -0.263, "mean_absolute_difference_as_percent_of_the_mean_size": 1.6, "mean_absolute_difference_in_changes_between_members_as_percent_of_their_mean_size": 17.8}}}, {"quantity": "shift from free HfCp2Cl2's Hf bonded to 2 Cl and 10 C, in eV", "methods_and_checks": ["Plane-wave PAW DFT in VASP 6.6.1, as the difference of total energies with and without a core hole, corrected on a surface for the hole's periodic images. Each functional takes the same structure, which r²SCAN+rVV10 in our DFT code relaxed, mostly from a learned potential's proposal. Each element's binding energies are tied to one measured line, so the functionals' agreement on their size shows little, and it's their changes between members that test them. The runs have a frozen core, and on our test molecules r²SCAN's 2p shifts of Al, Si, P and S were on average 6 to 7% larger than all-electron PySCF's, by up to 0.6 eV, and some metals' were off by as large a share or more. A small shift whose initial- and final-state parts nearly cancel can be off by a larger one. A member with unlike atoms of an element gives the sort that its note names. Unless the quantity names an element, that atom can be of another element from one member to the next, as the one that binds comes first. Outside metals each face has its own zero, its vacuum level, so a change of binding energy between faces includes that of their potentials, and spectra wouldn't show it as it stands. Members can differ in their site and coverage, and their own records have the known errors."], "members": [{"member": "bare Cu(111)", "note": "4f7/2 of Hf in HfCp2Cl2, bonded to 2 Cl and 10 C; counted from free HfCp2Cl2's Hf bonded to 2 Cl and 10 C; its own record has a doubt; its sort is unchecked against measurements", "r²SCAN": -1.0, "RPBE": -1.16, "PBEsol": -0.99}, {"member": "bare Co(0001)", "note": "4f7/2 of Hf in HfCp2Cl2, bonded to 10 C and 2 Cl, and to 2 Co of the surface; counted from free HfCp2Cl2's Hf bonded to 2 Cl and 10 C; its sort is unchecked against measurements", "r²SCAN": -0.73, "RPBE": -0.86, "PBEsol": -0.66}, {"member": "bare Ru(0001)", "note": "4f7/2 of Hf in HfCp2Cl2, bonded to H, 6 C and 2 Cl, and to 3 Ru of the surface; counted from free HfCp2Cl2's Hf bonded to 2 Cl and 10 C; its own record has a doubt; its sort is unchecked against measurements", "r²SCAN": -1.65, "RPBE": -1.67, "PBEsol": -1.46}, {"member": "Ru(0001), with a quarter layer of O in hcp hollows (2×2)", "note": "4f7/2 of Hf in HfCp2Cl2, bonded to 10 C and 2 Cl, and to O of the surface; counted from free HfCp2Cl2's Hf bonded to 2 Cl and 10 C; its sort is unchecked against measurements", "r²SCAN": -0.48, "RPBE": -0.59, "PBEsol": -0.46}, {"member": "bare Mo(110)", "note": "4f7/2 of Hf in HfCp2Cl2, bonded to 10 C and 2 Cl, and to 2 Mo of the surface; counted from free HfCp2Cl2's Hf bonded to 2 Cl and 10 C; its sort is unchecked against measurements", "r²SCAN": -1.21, "RPBE": -1.32, "PBEsol": -1.12}, {"member": "Mo(110), with half a layer of O in threefold hollows (2×1)", "note": "4f7/2 of Hf in HfCp2Cl2, bonded to 10 C and 2 Cl, and to O of the surface; counted from free HfCp2Cl2's Hf bonded to 2 Cl and 10 C; its sort is unchecked against measurements", "r²SCAN": -0.26, "RPBE": -0.38, "PBEsol": -0.27}, {"member": "bare TiN(100)", "note": "4f7/2 of Hf in HfCp2Cl2, bonded to 10 C and 2 Cl; counted from free HfCp2Cl2's Hf bonded to 2 Cl and 10 C; its own record has a doubt; its sort is unchecked against measurements", "r²SCAN": -3.77, "RPBE": -3.64, "PBEsol": -3.42}, {"member": "β-Si₃N₄(0001) with 6.0 NH₂ and 6.0 NH per nm²", "note": "4f7/2 of Hf in HfCp2Cl2 (which has no bond to the surface), bonded to 2 Cl and 10 C; counted from free HfCp2Cl2's Hf bonded to 2 Cl and 10 C; its sort is unchecked against measurements", "r²SCAN": -1.14, "HSE06": -1.15, "PBEsol": -1.16}, {"member": "hydroxylated monoclinic HfO₂(-111), with 2.3 terminal OH and 2.3 bridging OH per nm²", "note": "4f7/2 of Hf in HfCp2Cl2, bonded to 10 C and 2 Cl, and to O of the surface; counted from free HfCp2Cl2's Hf bonded to 2 Cl and 10 C; its sort is unchecked against measurements", "r²SCAN": -0.57, "HSE06": -0.52, "PBEsol": -0.64}, {"member": "amorphous SiO₂ with 4.1 OH per nm²", "note": "4f7/2 of Hf in HfCp2Cl2 (which has no bond to the surface), bonded to 2 Cl and 10 C; counted from free HfCp2Cl2's Hf bonded to 2 Cl and 10 C; its sort is unchecked against measurements", "r²SCAN": -0.25, "HSE06": -0.26, "PBEsol": -0.28}, {"member": "α-cristobalite SiO₂(101) with 4.9 single silanols per nm²", "note": "4f7/2 of Hf in HfCp2Cl2 (which has no bond to the surface), bonded to 2 Cl and 10 C; counted from free HfCp2Cl2's Hf bonded to 2 Cl and 10 C; its sort is unchecked against measurements", "r²SCAN": 0.07, "HSE06": 0.07, "PBEsol": 0.05}], "agreement": {"margin": 0.1, "all methods": {"on_each_member's_sign": {"agree": 10, "disagree": 0, "too_close_to_tell": 1}, "on_each_pair's_order": {"agree": 51, "disagree": 0, "too_close_to_tell": 4}}, "PBEsol against r²SCAN": {"on_each_member's_sign": {"agree": 10, "disagree": 0, "too_close_to_tell": 1}, "on_each_pair's_order": {"agree": 51, "disagree": 0, "too_close_to_tell": 4}, "mean_difference": 0.0527, "mean_absolute_difference_as_percent_of_the_mean_size": 7.9, "mean_absolute_difference_in_changes_between_members_as_percent_of_their_mean_size": 12.0}, "RPBE against r²SCAN": {"on_each_member's_sign": {"agree": 7, "disagree": 0}, "on_each_pair's_order": {"agree": 21, "disagree": 0}, "mean_difference": -0.0743, "mean_absolute_difference_as_percent_of_the_mean_size": 8.6, "mean_absolute_difference_in_changes_between_members_as_percent_of_their_mean_size": 8.2}, "HSE06 against r²SCAN": {"on_each_member's_sign": {"agree": 3, "disagree": 0, "too_close_to_tell": 1}, "on_each_pair's_order": {"agree": 6, "disagree": 0}, "mean_difference": 0.0075, "mean_absolute_difference_as_percent_of_the_mean_size": 3.4, "mean_absolute_difference_in_changes_between_members_as_percent_of_their_mean_size": 4.8}}}, {"quantity": "Cl 2p3/2 binding energy from the Fermi level, in eV", "methods_and_checks": ["Plane-wave PAW DFT in VASP 6.6.1, as the difference of total energies with and without a core hole, corrected on a surface for the hole's periodic images. Each functional takes the same structure, which r²SCAN+rVV10 in our DFT code relaxed, mostly from a learned potential's proposal. Each element's binding energies are tied to one measured line, so the functionals' agreement on their size shows little, and it's their changes between members that test them. The runs have a frozen core, and on our test molecules r²SCAN's 2p shifts of Al, Si, P and S were on average 6 to 7% larger than all-electron PySCF's, by up to 0.6 eV, and some metals' were off by as large a share or more. A small shift whose initial- and final-state parts nearly cancel can be off by a larger one. A member with unlike atoms of an element gives the sort that its note names. Unless the quantity names an element, that atom can be of another element from one member to the next, as the one that binds comes first. Outside metals each face has its own zero, its vacuum level, so a change of binding energy between faces includes that of their potentials, and spectra wouldn't show it as it stands. Members can differ in their site and coverage, and their own records have the known errors."], "members": [{"member": "bare Cu(111)", "note": "2p3/2 of Cl in HfCp2Cl2, bonded to Hf, and to Cu of the surface; its sort is unchecked against measurements", "r²SCAN": 198.91, "RPBE": 198.92, "PBEsol": 198.87}, {"member": "bare Co(0001)", "note": "2p3/2 of Cl in HfCp2Cl2, bonded to Hf, and to 3 Co of the surface; its sort is unchecked against measurements", "r²SCAN": 199.47, "RPBE": 199.44, "PBEsol": 199.44}, {"member": "bare Ru(0001)", "note": "2p3/2 of Cl in HfCp2Cl2, bonded to Hf, and to Ru of the surface; its own record has a doubt; its sort is unchecked against measurements", "r²SCAN": 198.76, "RPBE": 198.79, "PBEsol": 198.83}, {"member": "Ru(0001), with a quarter layer of O in hcp hollows (2×2)", "note": "2p3/2 of Cl in HfCp2Cl2, bonded to Hf, and to Ru of the surface; its sort is unchecked against measurements", "r²SCAN": 198.37, "RPBE": 198.43, "PBEsol": 198.45}, {"member": "bare Mo(110)", "note": "2p3/2 of Cl in HfCp2Cl2, bonded to Hf, and to 3 Mo of the surface; its sort is unchecked against measurements", "r²SCAN": 199.89, "RPBE": 199.87, "PBEsol": 199.9}, {"member": "Mo(110), with half a layer of O in threefold hollows (2×1)", "note": "2p3/2 of Cl in HfCp2Cl2, bonded to Hf, and to 2 Mo of the surface; its sort is unchecked against measurements", "r²SCAN": 198.97, "RPBE": 198.97, "PBEsol": 199.01}, {"member": "bare TiN(100)", "note": "2p3/2 of Cl in HfCp2Cl2, bonded to Hf, and to Ti of the surface; its sort is unchecked against measurements", "r²SCAN": 199.51, "RPBE": 199.46, "PBEsol": 199.47}], "agreement": {"margin": 0.1, "all methods": {"on_each_member's_sign": {"agree": 7, "disagree": 0}, "on_each_pair's_order": {"agree": 18, "disagree": 0, "too_close_to_tell": 3}}, "RPBE against r²SCAN": {"on_each_member's_sign": {"agree": 7, "disagree": 0}, "on_each_pair's_order": {"agree": 19, "disagree": 0, "too_close_to_tell": 2}, "mean_difference": 0.0, "mean_absolute_difference_as_percent_of_the_mean_size": 0.0, "mean_absolute_difference_in_changes_between_members_as_percent_of_their_mean_size": 7.3}, "PBEsol against r²SCAN": {"on_each_member's_sign": {"agree": 7, "disagree": 0}, "on_each_pair's_order": {"agree": 18, "disagree": 0, "too_close_to_tell": 3}, "mean_difference": 0.0129, "mean_absolute_difference_as_percent_of_the_mean_size": 0.0, "mean_absolute_difference_in_changes_between_members_as_percent_of_their_mean_size": 9.8}}}, {"quantity": "shift from free HfCp2Cl2's Cl bonded to Hf, in eV", "methods_and_checks": ["Plane-wave PAW DFT in VASP 6.6.1, as the difference of total energies with and without a core hole, corrected on a surface for the hole's periodic images. Each functional takes the same structure, which r²SCAN+rVV10 in our DFT code relaxed, mostly from a learned potential's proposal. Each element's binding energies are tied to one measured line, so the functionals' agreement on their size shows little, and it's their changes between members that test them. The runs have a frozen core, and on our test molecules r²SCAN's 2p shifts of Al, Si, P and S were on average 6 to 7% larger than all-electron PySCF's, by up to 0.6 eV, and some metals' were off by as large a share or more. A small shift whose initial- and final-state parts nearly cancel can be off by a larger one. A member with unlike atoms of an element gives the sort that its note names. Unless the quantity names an element, that atom can be of another element from one member to the next, as the one that binds comes first. Outside metals each face has its own zero, its vacuum level, so a change of binding energy between faces includes that of their potentials, and spectra wouldn't show it as it stands. Members can differ in their site and coverage, and their own records have the known errors."], "members": [{"member": "bare Cu(111)", "note": "2p3/2 of Cl in HfCp2Cl2, bonded to Hf, and to Cu of the surface; counted from free HfCp2Cl2's Cl bonded to Hf; its sort is unchecked against measurements", "r²SCAN": -0.43, "RPBE": -0.61, "PBEsol": -0.48}, {"member": "bare Co(0001)", "note": "2p3/2 of Cl in HfCp2Cl2, bonded to Hf, and to 3 Co of the surface; counted from free HfCp2Cl2's Cl bonded to Hf; its sort is unchecked against measurements", "r²SCAN": 0.29, "RPBE": 0.08, "PBEsol": 0.27}, {"member": "bare Ru(0001)", "note": "2p3/2 of Cl in HfCp2Cl2, bonded to Hf, and to Ru of the surface; counted from free HfCp2Cl2's Cl bonded to Hf; its own record has a doubt; its sort is unchecked against measurements", "r²SCAN": -0.38, "RPBE": -0.48, "PBEsol": -0.27}, {"member": "Ru(0001), with a quarter layer of O in hcp hollows (2×2)", "note": "2p3/2 of Cl in HfCp2Cl2, bonded to Hf, and to Ru of the surface; counted from free HfCp2Cl2's Cl bonded to Hf; its sort is unchecked against measurements", "r²SCAN": -0.61, "RPBE": -0.69, "PBEsol": -0.52}, {"member": "bare Mo(110)", "note": "2p3/2 of Cl in HfCp2Cl2, bonded to Hf, and to 3 Mo of the surface; counted from free HfCp2Cl2's Cl bonded to Hf; its sort is unchecked against measurements", "r²SCAN": 0.32, "RPBE": 0.17, "PBEsol": 0.36}, {"member": "Mo(110), with half a layer of O in threefold hollows (2×1)", "note": "2p3/2 of Cl in HfCp2Cl2, bonded to Hf, and to 2 Mo of the surface; counted from free HfCp2Cl2's Cl bonded to Hf; its sort is unchecked against measurements", "r²SCAN": -0.13, "RPBE": -0.27, "PBEsol": -0.12}, {"member": "bare TiN(100)", "note": "2p3/2 of Cl in HfCp2Cl2, bonded to Hf, and to Ti of the surface; counted from free HfCp2Cl2's Cl bonded to Hf; its sort is unchecked against measurements", "r²SCAN": -1.98, "RPBE": -2.05, "PBEsol": -1.9}, {"member": "β-Si₃N₄(0001) with 6.0 NH₂ and 6.0 NH per nm²", "note": "2p3/2 of Cl in HfCp2Cl2 (which has no bond to the surface), bonded to Hf; counted from free HfCp2Cl2's Cl bonded to Hf; its sort is unchecked against measurements", "r²SCAN": -1.08, "HSE06": -1.09, "PBEsol": -1.1}, {"member": "hydroxylated monoclinic HfO₂(-111), with 2.3 terminal OH and 2.3 bridging OH per nm²", "note": "2p3/2 of Cl in HfCp2Cl2, bonded to Hf, and to Hf of the surface; counted from free HfCp2Cl2's Cl bonded to Hf; its sort is unchecked against measurements", "r²SCAN": -0.77, "HSE06": -0.75, "PBEsol": -0.81}, {"member": "amorphous SiO₂ with 4.1 OH per nm²", "note": "2p3/2 of Cl in HfCp2Cl2 (which has no bond to the surface), bonded to Hf; the mean of 1 at -0.14 and 1 at 0.32 in r²SCAN; counted from free HfCp2Cl2's Cl bonded to Hf; its sort is unchecked against measurements", "r²SCAN": 0.09, "HSE06": 0.08, "PBEsol": 0.04}, {"member": "α-cristobalite SiO₂(101) with 4.9 single silanols per nm²", "note": "2p3/2 of Cl in HfCp2Cl2 (which has no bond to the surface), bonded to Hf; counted from free HfCp2Cl2's Cl bonded to Hf; its sort is unchecked against measurements", "r²SCAN": 0.08, "HSE06": 0.07, "PBEsol": 0.06}], "agreement": {"margin": 0.1, "all methods": {"on_each_member's_sign": {"agree": 8, "disagree": 0, "too_close_to_tell": 3}, "on_each_pair's_order": {"agree": 51, "disagree": 0, "too_close_to_tell": 4}}, "PBEsol against r²SCAN": {"on_each_member's_sign": {"agree": 9, "disagree": 0, "too_close_to_tell": 2}, "on_each_pair's_order": {"agree": 51, "disagree": 0, "too_close_to_tell": 4}, "mean_difference": 0.0118, "mean_absolute_difference_as_percent_of_the_mean_size": 8.6, "mean_absolute_difference_in_changes_between_members_as_percent_of_their_mean_size": 8.8}, "RPBE against r²SCAN": {"on_each_member's_sign": {"agree": 6, "disagree": 0, "too_close_to_tell": 1}, "on_each_pair's_order": {"agree": 18, "disagree": 0, "too_close_to_tell": 3}, "mean_difference": -0.133, "mean_absolute_difference_as_percent_of_the_mean_size": 22.5, "mean_absolute_difference_in_changes_between_members_as_percent_of_their_mean_size": 7.4}, "HSE06 against r²SCAN": {"on_each_member's_sign": {"agree": 2, "disagree": 0, "too_close_to_tell": 2}, "on_each_pair's_order": {"agree": 5, "disagree": 0, "too_close_to_tell": 1}, "mean_difference": -0.0025, "mean_absolute_difference_as_percent_of_the_mean_size": 2.5, "mean_absolute_difference_in_changes_between_members_as_percent_of_their_mean_size": 2.1}}}, {"quantity": "C 1s binding energy from the Fermi level, in eV", "methods_and_checks": ["Plane-wave PAW DFT in VASP 6.6.1, as the difference of total energies with and without a core hole, corrected on a surface for the hole's periodic images. Each functional takes the same structure, which r²SCAN+rVV10 in our DFT code relaxed, mostly from a learned potential's proposal. Each element's binding energies are tied to one measured line, so the functionals' agreement on their size shows little, and it's their changes between members that test them. The runs have a frozen core, and on our test molecules r²SCAN's 2p shifts of Al, Si, P and S were on average 6 to 7% larger than all-electron PySCF's, by up to 0.6 eV, and some metals' were off by as large a share or more. A small shift whose initial- and final-state parts nearly cancel can be off by a larger one. A member with unlike atoms of an element gives the sort that its note names. Unless the quantity names an element, that atom can be of another element from one member to the next, as the one that binds comes first. Outside metals each face has its own zero, its vacuum level, so a change of binding energy between faces includes that of their potentials, and spectra wouldn't show it as it stands. Members can differ in their site and coverage, and their own records have the known errors."], "members": [{"member": "bare Cu(111)", "note": "1s of C in HfCp2Cl2, bonded to H, 2 C and Hf; its sort is unchecked against measurements", "r²SCAN": 284.86, "RPBE": 284.82, "PBEsol": 284.81}, {"member": "bare Co(0001)", "note": "1s of C in HfCp2Cl2, bonded to H, 2 C and Hf; its own record has a doubt; its sort is unchecked against measurements. With a hole in every cell the work function is under 2 eV, so the species probably draws too many electrons.", "r²SCAN": 285.11, "RPBE": 285.04, "PBEsol": 285.08}, {"member": "bare Ru(0001)", "note": "1s of C in HfCp2Cl2, bonded to H and 2 C, and to Ru of the surface; its own record has a doubt; its sort is unchecked against measurements", "r²SCAN": 284.18, "RPBE": 284.19, "PBEsol": 284.28}, {"member": "Ru(0001), with a quarter layer of O in hcp hollows (2×2)", "note": "1s of C in HfCp2Cl2, bonded to H, 2 C and Hf; its sort is unchecked against measurements", "r²SCAN": 284.4, "RPBE": 284.38, "PBEsol": 284.38}, {"member": "bare Mo(110)", "note": "1s of C in HfCp2Cl2, bonded to H, 2 C and Hf; its own record has a doubt; its sort is unchecked against measurements", "r²SCAN": 285.16, "RPBE": 285.09, "PBEsol": 285.15}, {"member": "Mo(110), with half a layer of O in threefold hollows (2×1)", "note": "1s of C in HfCp2Cl2, bonded to H, 2 C and Hf; its own record has a doubt; its sort is unchecked against measurements. With a hole in every cell the work function is under 2 eV, so the species probably draws too many electrons.", "r²SCAN": 285.22, "RPBE": 285.19, "PBEsol": 285.22}, {"member": "bare TiN(100)", "note": "1s of C in HfCp2Cl2, bonded to H, 2 C and Hf; its own record has a doubt; its sort is unchecked against measurements. With a hole in every cell the work function is under 2 eV, so the species probably draws too many electrons.", "r²SCAN": 285.39, "RPBE": 285.32, "PBEsol": 285.42}], "agreement": {"margin": 0.1, "all methods": {"on_each_member's_sign": {"agree": 7, "disagree": 0}, "on_each_pair's_order": {"agree": 18, "disagree": 0, "too_close_to_tell": 3}}, "RPBE against r²SCAN": {"on_each_member's_sign": {"agree": 7, "disagree": 0}, "on_each_pair's_order": {"agree": 19, "disagree": 0, "too_close_to_tell": 2}, "mean_difference": -0.0414, "mean_absolute_difference_as_percent_of_the_mean_size": 0.0, "mean_absolute_difference_in_changes_between_members_as_percent_of_their_mean_size": 6.8}, "PBEsol against r²SCAN": {"on_each_member's_sign": {"agree": 7, "disagree": 0}, "on_each_pair's_order": {"agree": 18, "disagree": 0, "too_close_to_tell": 3}, "mean_difference": 0.00286, "mean_absolute_difference_as_percent_of_the_mean_size": 0.0, "mean_absolute_difference_in_changes_between_members_as_percent_of_their_mean_size": 10.6}}}, {"quantity": "shift from free HfCp2Cl2's C bonded to H, 2 C and Hf, in eV", "methods_and_checks": ["Plane-wave PAW DFT in VASP 6.6.1, as the difference of total energies with and without a core hole, corrected on a surface for the hole's periodic images. Each functional takes the same structure, which r²SCAN+rVV10 in our DFT code relaxed, mostly from a learned potential's proposal. Each element's binding energies are tied to one measured line, so the functionals' agreement on their size shows little, and it's their changes between members that test them. The runs have a frozen core, and on our test molecules r²SCAN's 2p shifts of Al, Si, P and S were on average 6 to 7% larger than all-electron PySCF's, by up to 0.6 eV, and some metals' were off by as large a share or more. A small shift whose initial- and final-state parts nearly cancel can be off by a larger one. A member with unlike atoms of an element gives the sort that its note names. Unless the quantity names an element, that atom can be of another element from one member to the next, as the one that binds comes first. Outside metals each face has its own zero, its vacuum level, so a change of binding energy between faces includes that of their potentials, and spectra wouldn't show it as it stands. Members can differ in their site and coverage, and their own records have the known errors."], "members": [{"member": "bare Cu(111)", "note": "1s of C in HfCp2Cl2, bonded to H, 2 C and Hf; counted from free HfCp2Cl2's C bonded to H, 2 C and Hf; its sort is unchecked against measurements", "r²SCAN": -0.83, "RPBE": -1.0, "PBEsol": -0.88}, {"member": "bare Co(0001)", "note": "1s of C in HfCp2Cl2, bonded to H, 2 C and Hf; counted from free HfCp2Cl2's C bonded to H, 2 C and Hf; its own record has a doubt; its sort is unchecked against measurements. With a hole in every cell the work function is under 2 eV, so the species probably draws too many electrons.", "r²SCAN": -0.41, "RPBE": -0.61, "PBEsol": -0.43}, {"member": "bare Ru(0001)", "note": "1s of C in HfCp2Cl2, bonded to H and 2 C, and to Ru of the surface; counted from free HfCp2Cl2's C bonded to H, 2 C and Hf; its own record has a doubt; its sort is unchecked against measurements", "r²SCAN": -1.31, "RPBE": -1.37, "PBEsol": -1.16}, {"member": "Ru(0001), with a quarter layer of O in hcp hollows (2×2)", "note": "1s of C in HfCp2Cl2, bonded to H, 2 C and Hf; counted from free HfCp2Cl2's C bonded to H, 2 C and Hf; its sort is unchecked against measurements", "r²SCAN": -0.93, "RPBE": -1.03, "PBEsol": -0.93}, {"member": "bare Mo(110)", "note": "1s of C in HfCp2Cl2, bonded to H, 2 C and Hf; counted from free HfCp2Cl2's C bonded to H, 2 C and Hf; its own record has a doubt; its sort is unchecked against measurements", "r²SCAN": -0.75, "RPBE": -0.9, "PBEsol": -0.73}, {"member": "Mo(110), with half a layer of O in threefold hollows (2×1)", "note": "1s of C in HfCp2Cl2, bonded to H, 2 C and Hf; counted from free HfCp2Cl2's C bonded to H, 2 C and Hf; its own record has a doubt; its sort is unchecked against measurements. With a hole in every cell the work function is under 2 eV, so the species probably draws too many electrons.", "r²SCAN": -0.23, "RPBE": -0.33, "PBEsol": -0.24}, {"member": "bare TiN(100)", "note": "1s of C in HfCp2Cl2, bonded to H, 2 C and Hf; counted from free HfCp2Cl2's C bonded to H, 2 C and Hf; its own record has a doubt; its sort is unchecked against measurements. With a hole in every cell the work function is under 2 eV, so the species probably draws too many electrons.", "r²SCAN": -2.44, "RPBE": -2.48, "PBEsol": -2.29}, {"member": "β-Si₃N₄(0001) with 6.0 NH₂ and 6.0 NH per nm²", "note": "1s of C in HfCp2Cl2 (which has no bond to the surface), bonded to H, 2 C and Hf; counted from free HfCp2Cl2's C bonded to H, 2 C and Hf; its sort is unchecked against measurements", "r²SCAN": -1.4, "HSE06": -1.41, "PBEsol": -1.43}, {"member": "hydroxylated monoclinic HfO₂(-111), with 2.3 terminal OH and 2.3 bridging OH per nm²", "note": "1s of C in HfCp2Cl2, bonded to H, 2 C and Hf; counted from free HfCp2Cl2's C bonded to H, 2 C and Hf; its sort is unchecked against measurements", "r²SCAN": -0.93, "HSE06": -0.91, "PBEsol": -0.96}, {"member": "amorphous SiO₂ with 4.1 OH per nm²", "note": "1s of C in HfCp2Cl2 (which has no bond to the surface), bonded to H, 2 C and Hf; counted from free HfCp2Cl2's C bonded to H, 2 C and Hf; its sort is unchecked against measurements", "r²SCAN": -0.47, "HSE06": -0.48, "PBEsol": -0.5}, {"member": "α-cristobalite SiO₂(101) with 4.9 single silanols per nm²", "note": "1s of C in HfCp2Cl2 (which has no bond to the surface), bonded to H, 2 C and Hf; counted from free HfCp2Cl2's C bonded to H, 2 C and Hf; its sort is unchecked against measurements", "r²SCAN": -0.03, "HSE06": -0.03, "PBEsol": -0.05}], "agreement": {"margin": 0.1, "all methods": {"on_each_member's_sign": {"agree": 10, "disagree": 0, "too_close_to_tell": 1}, "on_each_pair's_order": {"agree": 49, "disagree": 0, "too_close_to_tell": 6}}, "PBEsol against r²SCAN": {"on_each_member's_sign": {"agree": 10, "disagree": 0, "too_close_to_tell": 1}, "on_each_pair's_order": {"agree": 49, "disagree": 0, "too_close_to_tell": 6}, "mean_difference": 0.0118, "mean_absolute_difference_as_percent_of_the_mean_size": 5.2, "mean_absolute_difference_in_changes_between_members_as_percent_of_their_mean_size": 9.4}, "RPBE against r²SCAN": {"on_each_member's_sign": {"agree": 7, "disagree": 0}, "on_each_pair's_order": {"agree": 19, "disagree": 0, "too_close_to_tell": 2}, "mean_difference": -0.117, "mean_absolute_difference_as_percent_of_the_mean_size": 11.9, "mean_absolute_difference_in_changes_between_members_as_percent_of_their_mean_size": 8.7}, "HSE06 against r²SCAN": {"on_each_member's_sign": {"agree": 3, "disagree": 0, "too_close_to_tell": 1}, "on_each_pair's_order": {"agree": 6, "disagree": 0}, "mean_difference": 0.0, "mean_absolute_difference_as_percent_of_the_mean_size": 1.4, "mean_absolute_difference_in_changes_between_members_as_percent_of_their_mean_size": 2.2}}}, {"quantity": "shift from the substrate's own line, of a surface atom that the species has changed, in eV", "methods_and_checks": ["Plane-wave PAW DFT in VASP 6.6.1, as the difference of total energies with and without a core hole, corrected on a surface for the hole's periodic images. Each functional takes the same structure, which r²SCAN+rVV10 in our DFT code relaxed, mostly from a learned potential's proposal. Each element's binding energies are tied to one measured line, so the functionals' agreement on their size shows little, and it's their changes between members that test them. The runs have a frozen core, and on our test molecules r²SCAN's 2p shifts of Al, Si, P and S were on average 6 to 7% larger than all-electron PySCF's, by up to 0.6 eV, and some metals' were off by as large a share or more. A small shift whose initial- and final-state parts nearly cancel can be off by a larger one. A member with unlike atoms of an element gives the sort that its note names. Unless the quantity names an element, that atom can be of another element from one member to the next, as the one that binds comes first. Outside metals each face has its own zero, its vacuum level, so a change of binding energy between faces includes that of their potentials, and spectra wouldn't show it as it stands. Members can differ in their site and coverage, and their own records have the known errors."], "members": [{"member": "bare Cu(111)", "note": "2p3/2 of surface Cu bonded to 9 Cu, and to Cl of the species; its sort is unchecked against measurements", "r²SCAN": -0.25, "RPBE": -0.26, "PBEsol": -0.26}, {"member": "bare Co(0001)", "note": "2p3/2 of surface Co bonded to 9 Co, and to Cl and Hf of the species; its own record has a doubt; its sort is unchecked against measurements", "r²SCAN": -0.13, "RPBE": -0.2, "PBEsol": -0.22}, {"member": "bare Ru(0001)", "note": "3d5/2 of surface Ru bonded to 9 Ru, and to 2 C of the species; its own record has a doubt; its sort is unchecked against measurements", "r²SCAN": -0.28, "RPBE": -0.25, "PBEsol": -0.25}, {"member": "Ru(0001), with a quarter layer of O in hcp hollows (2×2)", "note": "3d5/2 of surface Ru bonded to 9 Ru, and to Cl of the species; its sort is unchecked against measurements", "r²SCAN": -0.33, "RPBE": -0.3, "PBEsol": -0.28}, {"member": "bare Mo(110)", "note": "3d5/2 of surface Mo bonded to 10 Mo, and to Cl and Hf of the species; its sort is unchecked against measurements", "r²SCAN": -0.13, "RPBE": -0.13, "PBEsol": -0.13}, {"member": "Mo(110), with half a layer of O in threefold hollows (2×1)", "note": "3d5/2 of surface Mo bonded to O and 10 Mo, and to Cl of the species; its sort is unchecked against measurements", "r²SCAN": 0.19, "RPBE": 0.15, "PBEsol": 0.16}, {"member": "bare TiN(100)", "note": "2p3/2 of surface Ti bonded to 5 N, and to Cl of the species; its sort is unchecked against measurements", "r²SCAN": 0.16, "RPBE": 0.12, "PBEsol": 0.12}, {"member": "hydroxylated monoclinic HfO₂(-111), with 2.3 terminal OH and 2.3 bridging OH per nm²", "note": "4f7/2 of surface Hf bonded to 6 O, and to Cl of the species; its sort is unchecked against measurements", "r²SCAN": 0.15, "HSE06": 0.17, "PBEsol": 0.12}], "agreement": {"margin": 0.1, "all methods": {"on_each_member's_sign": {"agree": 8, "disagree": 0}, "on_each_pair's_order": {"agree": 18, "disagree": 0, "too_close_to_tell": 10}}, "PBEsol against r²SCAN": {"on_each_member's_sign": {"agree": 8, "disagree": 0}, "on_each_pair's_order": {"agree": 18, "disagree": 0, "too_close_to_tell": 10}, "mean_difference": -0.015, "mean_absolute_difference_as_percent_of_the_mean_size": 17.3, "mean_absolute_difference_in_changes_between_members_as_percent_of_their_mean_size": 20.5}, "RPBE against r²SCAN": {"on_each_member's_sign": {"agree": 7, "disagree": 0}, "on_each_pair's_order": {"agree": 13, "disagree": 0, "too_close_to_tell": 8}, "mean_difference": -0.0143, "mean_absolute_difference_as_percent_of_the_mean_size": 15.0, "mean_absolute_difference_in_changes_between_members_as_percent_of_their_mean_size": 18.8}}}, {"quantity": "Hf 4f7/2 binding energy from the clean face's vacuum level, in eV", "methods_and_checks": ["Plane-wave PAW DFT in VASP 6.6.1, as the difference of total energies with and without a core hole, corrected on a surface for the hole's periodic images. Each functional takes the same structure, which r²SCAN+rVV10 in our DFT code relaxed, mostly from a learned potential's proposal. Each element's binding energies are tied to one measured line, so the functionals' agreement on their size shows little, and it's their changes between members that test them. The runs have a frozen core, and on our test molecules r²SCAN's 2p shifts of Al, Si, P and S were on average 6 to 7% larger than all-electron PySCF's, by up to 0.6 eV, and some metals' were off by as large a share or more. A small shift whose initial- and final-state parts nearly cancel can be off by a larger one. A member with unlike atoms of an element gives the sort that its note names. Unless the quantity names an element, that atom can be of another element from one member to the next, as the one that binds comes first. Outside metals each face has its own zero, its vacuum level, so a change of binding energy between faces includes that of their potentials, and spectra wouldn't show it as it stands. Members can differ in their site and coverage, and their own records have the known errors."], "members": [{"member": "β-Si₃N₄(0001) with 6.0 NH₂ and 6.0 NH per nm²", "note": "4f7/2 of Hf in HfCp2Cl2 (which has no bond to the surface), bonded to 2 Cl and 10 C; its sort is unchecked against measurements", "r²SCAN": 21.07, "HSE06": 20.93, "PBEsol": 20.78}, {"member": "hydroxylated monoclinic HfO₂(-111), with 2.3 terminal OH and 2.3 bridging OH per nm²", "note": "4f7/2 of Hf in HfCp2Cl2, bonded to 10 C and 2 Cl, and to O of the surface; its sort is unchecked against measurements", "r²SCAN": 21.64, "HSE06": 21.56, "PBEsol": 21.31}, {"member": "amorphous SiO₂ with 4.1 OH per nm²", "note": "4f7/2 of Hf in HfCp2Cl2 (which has no bond to the surface), bonded to 2 Cl and 10 C; its sort is unchecked against measurements", "r²SCAN": 21.96, "HSE06": 21.82, "PBEsol": 21.67}, {"member": "α-cristobalite SiO₂(101) with 4.9 single silanols per nm²", "note": "4f7/2 of Hf in HfCp2Cl2 (which has no bond to the surface), bonded to 2 Cl and 10 C; its sort is unchecked against measurements", "r²SCAN": 22.28, "HSE06": 22.15, "PBEsol": 22.0}], "agreement": {"margin": 0.1, "all methods": {"on_each_member's_sign": {"agree": 4, "disagree": 0}, "on_each_pair's_order": {"agree": 6, "disagree": 0}}, "HSE06 against r²SCAN": {"on_each_member's_sign": {"agree": 4, "disagree": 0}, "on_each_pair's_order": {"agree": 6, "disagree": 0}, "mean_difference": -0.123, "mean_absolute_difference_as_percent_of_the_mean_size": 0.6, "mean_absolute_difference_in_changes_between_members_as_percent_of_their_mean_size": 4.8}, "PBEsol against r²SCAN": {"on_each_member's_sign": {"agree": 4, "disagree": 0}, "on_each_pair's_order": {"agree": 6, "disagree": 0}, "mean_difference": -0.298, "mean_absolute_difference_as_percent_of_the_mean_size": 1.4, "mean_absolute_difference_in_changes_between_members_as_percent_of_their_mean_size": 3.8}}}, {"quantity": "Cl 2p3/2 binding energy from the clean face's vacuum level, in eV", "methods_and_checks": ["Plane-wave PAW DFT in VASP 6.6.1, as the difference of total energies with and without a core hole, corrected on a surface for the hole's periodic images. Each functional takes the same structure, which r²SCAN+rVV10 in our DFT code relaxed, mostly from a learned potential's proposal. Each element's binding energies are tied to one measured line, so the functionals' agreement on their size shows little, and it's their changes between members that test them. The runs have a frozen core, and on our test molecules r²SCAN's 2p shifts of Al, Si, P and S were on average 6 to 7% larger than all-electron PySCF's, by up to 0.6 eV, and some metals' were off by as large a share or more. A small shift whose initial- and final-state parts nearly cancel can be off by a larger one. A member with unlike atoms of an element gives the sort that its note names. Unless the quantity names an element, that atom can be of another element from one member to the next, as the one that binds comes first. Outside metals each face has its own zero, its vacuum level, so a change of binding energy between faces includes that of their potentials, and spectra wouldn't show it as it stands. Members can differ in their site and coverage, and their own records have the known errors."], "members": [{"member": "β-Si₃N₄(0001) with 6.0 NH₂ and 6.0 NH per nm²", "note": "2p3/2 of Cl in HfCp2Cl2 (which has no bond to the surface), bonded to Hf; its sort is unchecked against measurements", "r²SCAN": 203.11, "HSE06": 203.08, "PBEsol": 203.18}, {"member": "hydroxylated monoclinic HfO₂(-111), with 2.3 terminal OH and 2.3 bridging OH per nm²", "note": "2p3/2 of Cl in HfCp2Cl2, bonded to Hf, and to Hf of the surface; its sort is unchecked against measurements", "r²SCAN": 203.42, "HSE06": 203.42, "PBEsol": 203.47}, {"member": "amorphous SiO₂ with 4.1 OH per nm²", "note": "2p3/2 of Cl in HfCp2Cl2 (which has no bond to the surface), bonded to Hf; the mean of 1 at 204.06 and 1 at 204.51 in r²SCAN; its sort is unchecked against measurements", "r²SCAN": 204.29, "HSE06": 204.25, "PBEsol": 204.32}, {"member": "α-cristobalite SiO₂(101) with 4.9 single silanols per nm²", "note": "2p3/2 of Cl in HfCp2Cl2 (which has no bond to the surface), bonded to Hf; its sort is unchecked against measurements", "r²SCAN": 204.27, "HSE06": 204.25, "PBEsol": 204.34}], "agreement": {"margin": 0.1, "all methods": {"on_each_member's_sign": {"agree": 4, "disagree": 0}, "on_each_pair's_order": {"agree": 5, "disagree": 0, "too_close_to_tell": 1}}, "HSE06 against r²SCAN": {"on_each_member's_sign": {"agree": 4, "disagree": 0}, "on_each_pair's_order": {"agree": 5, "disagree": 0, "too_close_to_tell": 1}, "mean_difference": -0.0225, "mean_absolute_difference_as_percent_of_the_mean_size": 0.0, "mean_absolute_difference_in_changes_between_members_as_percent_of_their_mean_size": 3.0}, "PBEsol against r²SCAN": {"on_each_member's_sign": {"agree": 4, "disagree": 0}, "on_each_pair's_order": {"agree": 5, "disagree": 0, "too_close_to_tell": 1}, "mean_difference": 0.055, "mean_absolute_difference_as_percent_of_the_mean_size": 0.0, "mean_absolute_difference_in_changes_between_members_as_percent_of_their_mean_size": 3.2}}}, {"quantity": "C 1s binding energy from the clean face's vacuum level, in eV", "methods_and_checks": ["Plane-wave PAW DFT in VASP 6.6.1, as the difference of total energies with and without a core hole, corrected on a surface for the hole's periodic images. Each functional takes the same structure, which r²SCAN+rVV10 in our DFT code relaxed, mostly from a learned potential's proposal. Each element's binding energies are tied to one measured line, so the functionals' agreement on their size shows little, and it's their changes between members that test them. The runs have a frozen core, and on our test molecules r²SCAN's 2p shifts of Al, Si, P and S were on average 6 to 7% larger than all-electron PySCF's, by up to 0.6 eV, and some metals' were off by as large a share or more. A small shift whose initial- and final-state parts nearly cancel can be off by a larger one. A member with unlike atoms of an element gives the sort that its note names. Unless the quantity names an element, that atom can be of another element from one member to the next, as the one that binds comes first. Outside metals each face has its own zero, its vacuum level, so a change of binding energy between faces includes that of their potentials, and spectra wouldn't show it as it stands. Members can differ in their site and coverage, and their own records have the known errors."], "members": [{"member": "β-Si₃N₄(0001) with 6.0 NH₂ and 6.0 NH per nm²", "note": "1s of C in HfCp2Cl2 (which has no bond to the surface), bonded to H, 2 C and Hf; its sort is unchecked against measurements", "r²SCAN": 289.14, "HSE06": 289.21, "PBEsol": 289.18}, {"member": "hydroxylated monoclinic HfO₂(-111), with 2.3 terminal OH and 2.3 bridging OH per nm²", "note": "1s of C in HfCp2Cl2, bonded to H, 2 C and Hf; its sort is unchecked against measurements", "r²SCAN": 289.61, "HSE06": 289.7, "PBEsol": 289.66}, {"member": "amorphous SiO₂ with 4.1 OH per nm²", "note": "1s of C in HfCp2Cl2 (which has no bond to the surface), bonded to H, 2 C and Hf; its sort is unchecked against measurements", "r²SCAN": 290.07, "HSE06": 290.14, "PBEsol": 290.11}, {"member": "α-cristobalite SiO₂(101) with 4.9 single silanols per nm²", "note": "1s of C in HfCp2Cl2 (which has no bond to the surface), bonded to H, 2 C and Hf; its sort is unchecked against measurements", "r²SCAN": 290.51, "HSE06": 290.58, "PBEsol": 290.57}], "agreement": {"margin": 0.1, "all methods": {"on_each_member's_sign": {"agree": 4, "disagree": 0}, "on_each_pair's_order": {"agree": 6, "disagree": 0}}, "HSE06 against r²SCAN": {"on_each_member's_sign": {"agree": 4, "disagree": 0}, "on_each_pair's_order": {"agree": 6, "disagree": 0}, "mean_difference": 0.075, "mean_absolute_difference_as_percent_of_the_mean_size": 0.0, "mean_absolute_difference_in_changes_between_members_as_percent_of_their_mean_size": 1.3}, "PBEsol against r²SCAN": {"on_each_member's_sign": {"agree": 4, "disagree": 0}, "on_each_pair's_order": {"agree": 6, "disagree": 0}, "mean_difference": 0.0475, "mean_absolute_difference_as_percent_of_the_mean_size": 0.0, "mean_absolute_difference_in_changes_between_members_as_percent_of_their_mean_size": 1.5}}}]}